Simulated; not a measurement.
{"formula": "K2BaPb4", "space_group": "C2/c", "property": "band gap", "method": {"name": "HSE06, without phonons or spin–orbit coupling, but for the values that name the coupling", "program": "dft", "known_error": "In our tests HSE06 closed several narrow gaps, of up to 0.3 eV, and an optical one of 0.75 eV. A zero can also be false where the real crystal has a lower symmetry."}, "caution": "The crystal's structure or ground state is in some doubt; see the notes after the results.", "values": {"band_gap_eV": 0.0, "band_gap_with_spin_orbit_eV": 0.0}, "structure": {"cell": {"a": 21.093, "b": 7.249, "c": 7.02, "beta": 95.08}, "sites": [["K", "8f", 0.1989, 0.0761, 0.1834], ["Ba", "4e", 0, 0.2754, 0.25], ["Pb", "8f", 0.0734, 0.222, 0.7779], ["Pb", "8f", 0.1479, 0.4765, 0.5217]], "relaxed_in": "r²SCAN", "starting_structure": "a calculated one from the Alexandria database"}, "ground_state": {"method": "r²SCAN", "program": "dft", "energy_above_hull_meV_per_atom": 17, "band_gap_eV": 0.0, "band_gap_with_spin_orbit_eV": 0.0, "magnetic_order": "none"}, "notes_on_the_results": {"notes": ["The bands touch, cross or nearly do, so any gap is under 0.05 eV.", "The band edges aren't followed once the gap has closed, so how far the bands overlap or have crossed is unknown.", "When HSE06 is made self-consistent with spin–orbit coupling, any gap is still under 0.05 eV.", "The remaining notes are on the crystal's structure and ground state.", "The ground state's bands, in r²SCAN, touch or overlap only slightly, and that functional can close a real gap."]}, "run_times": {"this_property": ["HSE06 single point with band energies (14 atoms, 36 k-points, bands at 6 k-points): 50 s on 32 vCPUs (Intel Xeon).", "HSE06+SOC single point with band energies, 2 runs (14 atoms, 36 k-points): 14 min (bands at 2 k-points) and 22 min (bands at 14 k-points) on 16 vCPUs (Intel Xeon).", "Together these used 10 vCPU-hours."]}}